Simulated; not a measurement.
{"formula": "Ru2Rh3Pt4", "space_group": "C2/m", "property": "plasma frequency and Fermi velocity", "method": {"name": "r²SCAN", "program": "The DFT code and BoltzTraP2 26.3.1", "known_error": "In our tests on 28 metals, its plasma frequencies missed the measured ones by 13% in the median and were mostly too high, most of all in the magnets Fe and FeSn, at 1.7 and 2.6 times the measured."}, "notes": ["The sums over the Fermi surface are at 300 K, without spin–orbit coupling. The plasma frequency is Drude's, unscreened. All electrons are taken to have one mean free path λ, which isn't calculated. Correlations that make electrons heavier are left out."], "caution": "Some of these results are doubtful; see the notes after them.", "values": {"plasma_frequency_eV": 5.3, "rms_fermi_velocity_1e5_m_per_s": 3.61, "resistivity_times_mean_free_path_1e-16_ohm_m2": 6.92, "lowest_plasma_frequency_eV": 4.87, "highest_plasma_frequency_eV": 5.51, "resistivity_times_mean_free_path_along_best_axis_1e-16_ohm_m2": 6.29, "resistivity_times_mean_free_path_along_worst_axis_1e-16_ohm_m2": 8.25}, "structure": {"cell": {"a": 11.551, "b": 3.838, "c": 6.143, "beta": 108.28}, "sites": [["Ru", "4i", 0.3281, 0, 0.0036], ["Rh", "2a", 0, 0, 0], ["Rh", "4i", 0.1136, 0, 0.6792], ["Pt", "4i", 0.2212, 0, 0.325], ["Pt", "4i", 0.448, 0, 0.6759]], "relaxed_in": "r²SCAN", "starting_structure": "a calculated one from the Alexandria database"}, "ground_state": {"method": "r²SCAN", "program": "dft", "energy_above_hull_meV_per_atom": 11, "magnetic_order": "none"}, "notes_on_the_results": {"notes": ["The plasma frequency is 5.51 eV along b, 5.49 along [10−1] and 4.87 at 24° from the normal to the ab plane, with a root mean square of 5.30. On their own k-mesh, these sums have 1.18 states per eV and atom at the Fermi level.", "The resistivity times λ is 6.29 × 10⁻¹⁶ Ω m² along b, 6.52 at 3° from [10−1] and 8.25 at 21° from the normal to the ab plane, with a harmonic mean of 6.92.", "A check of the slopes at some points suggests that the interpolation makes the plasma frequency about 4% too low."]}, "run_times": {"this_property": ["r²SCAN single point with band energies, 22 runs (9 atoms, 360 k-points): from 13 s (bands at 320 k-points) to 29 s (bands at 1,012 k-points) on 16 vCPUs (AMD EPYC), summing to 7.2 min.", "BoltzTraP2, band interpolation and Boltzmann transport, 3 runs (9 atoms): from 4 s (9 bands, 168 irreducible k-points) to 9 s (10 bands, 1,171 irreducible k-points) on 4 vCPUs (AMD EPYC), summing to 18 s.", "BoltzTraP2, band interpolation and Boltzmann transport, 2 runs (9 atoms, 10 bands): 41 s (3,350 irreducible k-points) and 4.6 min (10,112 irreducible k-points) on 32 vCPUs (AMD EPYC).", "Together these used 4.8 vCPU-hours."]}}